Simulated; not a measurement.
{"formula": "ZrNbMn", "space_group": "I4mm", "property": "magnetocrystalline anisotropy and orbital moments", "method": {"name": "r²SCAN with spin–orbit coupling, in the projected form, by second variation, summed by tetrahedra", "program": "dft", "known_error": "On 20 ferromagnetic metals in our tests, given their measured structures and orders, it had the measured easy direction for 16 and the anisotropy constant within a factor of two for 10, but another order can reverse its sign. r²SCAN has no unique form for spins that can tilt. On 60 random magnets with small cells, in the DFT code but with smearing, older PAW data and coarser k-meshes, the spin–orbit part in its multicollinear form, which we trust less, differed from the projected form's by a median of 21%, and had the other sign for 6. In the projected form, second variation came within 10% of self-consistent runs for 56 of the 58 of those that had both."}, "notes": ["The anisotropy field is 2K/M, the magnetic hardness is √(K/μ₀M²), and the bound on the energy product is for a coercivity as large as that field.", "The anisotropy is for 0 K, and includes the dipolar energy. We haven't tested the orbital moments against measurements.", "The remaining notes are on the crystal's structure and ground state.", "r²SCAN can give a metal moments that are too large, or that the real one lacks, and can choose the wrong order.", "r²SCAN's large moments on Mn made several metals' volumes over 5% too large in our tests."], "caution": "The crystal's structure or ground state is in some doubt; see the notes after the results.", "structure": {"cell": {"a": 3.3, "c": 10.238}, "sites": [["Zr", "2a", 0, 0, 0], ["Nb", "2a", 0, 0, 0.3154], ["Mn", "2a", 0, 0, 0.6906]], "relaxed_in": "r²SCAN", "starting_structure": "a calculated one from the Alexandria database"}, "values": {"anisotropy_constant_MJ_per_m3": 0.75, "anisotropy_energy_meV_per_magnetic_atom": 0.26, "easy_axis": "c", "direction_is_clear_of_the_k_point_error": true, "anisotropy_field_T": 3.7, "magnetic_hardness_parameter": 1.9, "bound_on_the_energy_product_kJ_per_m3": 52, "spin_magnetisation_T": 0.51, "orbital_moments_μB": {"spins along c": {"Nb": -0.021, "Mn": 0.001}, "spins along a": {"Nb": -0.019, "Mn": -0.005}}}, "ground_state": {"method": "r²SCAN", "program": "dft", "energy_above_hull_meV_per_atom": 162, "magnetic_order": "ferrimagnetic", "kind_of_order_is_decided_in_this_method": false}, "notes_on_the_results": {"notes": ["Spin–orbit coupling is added to the collinear state by second variation. In r²SCAN the spin moments within atomic spheres are Nb −0.63, Mn 3.29 μB. The magnetic atoms are taken to be those of Mn.", "The easy axis is c. Spins at right angles to it, along a, cost 0.260 meV per magnetic atom more, so K = 0.75 MJ/m³, to within about 0.04 from the k-points and how they are summed.", "In meV per magnetic atom, the energy along a less that along c is made of +0.283 from spin–orbit coupling in second variation with smearing, +0.004 from removing the smearing and −0.026 from the dipolar fields between the atoms (without a sample's shape). Half the change in each element's spin–orbit energy is Zr −0.023, Nb +0.077, Mn +0.239. That splits what two elements cause together equally between them, and would add up to the first part if second order were exact.", "Orbital moments are means over a site's atoms, projected on orthogonalised (Löwdin) atomic orbitals, in second variation, and positive where parallel to the atom's spin.", "The dipolar part is summed over the spin density of the run without spin–orbit coupling. It leaves out each atom's field on itself, taking an atom to be all the points that lie nearest to it. With touching spheres as the atoms, it would be −0.018 meV per magnetic atom, in place of −0.026.", "In its projected form, r²SCAN sees the spin density only along the direction that is being tested, so a tilt of the spins away from that direction has no exchange field.", "The finest k-mesh has 6,912 points. The directions' energies are summed on it by tetrahedra, which have no smearing but converge more slowly with the k-mesh. The density, the spin and orbital moments and the elements' shares have a Gaussian smearing of 0.1 eV. The PAW data and the cutoff, of 528 eV, are the defaults of the DFT code.", "The remaining notes are on the crystal's structure and ground state.", "The magnetic order is undecided, since the lowest states are too close to rank with confidence."]}, "run_times": {"this_property": ["r²SCAN single point (3 atoms, 864 k-points, spin-polarised): 17 s on 4 vCPUs (Intel Xeon).", "NumPy and SciPy, dipolar sum over the spin density: 1 s on 4 vCPUs (Intel Xeon).", "r²SCAN single point with force-theorem magnetic anisotropy, continued from the converged state (3 atoms, 864 k-points, 6,912-point k-mesh for the non-self-consistent bands, spin-polarised): 99 s on 4 vCPUs (Intel Xeon).", "Together these used 7.8 vCPU-minutes."]}}